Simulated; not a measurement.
{"formula": "Li3Zr4F19", "space_group": "P-1", "property": "refractive index and optical absorption", "method": {"name": "r²SCAN by independent particles, moved to HSE06's gap, without excitons, local fields, phonons or spin–orbit coupling", "program": "dft", "known_error": "In our tests on 54 crystals with direct gaps over 1.2 eV, it missed the refractive index measured below the gap by 3% on average, while Abbe numbers were about a quarter too high, and absorption near the edge was often only half the measured."}, "notes": ["The onsets rest on HSE06's gap, which is too narrow in such halides, and leave out excitons, which lower a real edge and so take back part of that error. In our tests on five, that gap lay from 1.5 eV under the measured edge of absorption to 0.3 above it.", "Coordinates of k are in the reciprocal axes of the conventional cell.", "The remaining notes are on the crystal's structure and ground state.", "The gap of a halide in r²SCAN is typically 25 to 35% too narrow, by our tests."], "structure": {"cell": {"a": 5.415, "b": 10.793, "c": 12.726, "alpha": 107.3, "beta": 92.37, "gamma": 103.09}, "sites": [["Li", "2i", 0.0235, 0.3408, 0.4422], ["Li", "2i", 0.0983, 1.0018, 0.2997], ["Li", "2i", 0.2156, 0.2406, 0.9881], ["Zr", "2i", 0.1668, 0.6246, 0.1294], ["Zr", "2i", 0.3617, 0.8834, 0.8665], ["Zr", "2i", 0.3987, 0.5522, 0.7091], ["Zr", "2i", 0.4365, 0.1622, 0.5539], ["F", "2i", 0.0016, 0.7753, 0.1524], ["F", "2i", 0.0867, 0.796, 0.9399], ["F", "2i", 0.1005, 0.4852, 0.7956], ["F", "2i", 0.1354, 0.4322, 0.0037], ["F", "2i", 0.1305, 0.95, 0.7882], ["F", "2i", 0.1748, 0.5069, 0.5692], ["F", "2i", 0.1577, 0.0837, 0.6274], ["F", "2i", 0.2063, 0.1816, 0.4353], ["F", "2i", 0.2333, 0.7173, 0.718], ["F", "2i", 0.2523, 0.7498, 0.4986], ["F", "2i", 0.2892, 0.3952, 0.3531], ["F", "2i", 0.3335, 0.7484, 0.2858], ["F", "2i", 0.3557, 0.0401, 0.2059], ["F", "2i", 0.3645, 0.0693, 0.9878], ["F", "2i", 0.374, 0.9818, 0.4168], ["F", "2i", 0.3572, 0.3479, 0.6285], ["F", "2i", 0.3964, 0.5174, 0.1868], ["F", "2i", 0.4548, 0.6949, 0.0599], ["F", "2i", 0.4599, 0.2817, 0.145]], "relaxed_in": "r²SCAN", "starting_structure": "a measured one from the Crystallography Open Database"}, "values": {"refractive_index_at_long_wavelengths": 1.49, "electronic_permittivity": 2.23, "refractive_index_at_589_nm": 1.5, "refractive_index_at_589_nm_by_polarisation": {"at 45° from b": 1.49, "at 39° from c": 1.51, "at 29° from a": 1.52}, "birefringence_at_long_wavelengths": 0.024, "birefringence_at_589_nm": 0.025, "abbe_number": 77, "onset_of_direct_absorption_at_1_per_μm_eV": 8.47, "onset_above_band_gap_eV": 0.36, "onset_of_direct_absorption_at_10_per_μm_eV": 8.92, "direct_absorption_at_589_nm_per_μm": 0, "efficiency_of_an_ideal_solar_cell_0.5_μm_thick_by_direct_absorption_percent": 0.0}, "ground_state": {"method": "r²SCAN", "program": "dft", "energy_above_hull_meV_per_atom": 21, "magnetic_order": "none"}, "notes_on_the_results": {"notes": ["Every transition is moved up by 1.51 eV, which makes the least direct gap 8.11 eV, as in HSE06. That is also its band gap, to within 0.02 eV.", "The transition across r²SCAN's least direct gap, at the zone-boundary point k = (0, 0.5, 0), is forbidden or nearly so: its Kane energy 2|p|²/m is under 0.01 eV. The first transition at that point whose mean Kane energy is 1 eV or more lies 1.09 eV higher.", "Direct absorption that is under 1 per μm, but can still matter in a thick piece, begins at the least direct gap of 8.11 eV.", "Some polarisation reaches 1 per μm at 8.37 eV, and at 8.56 eV all of them do, a spread of 0.19 eV. The first polarisation lies at 25° from a and the last at 40° from b, 78° apart.", "Up to 15 eV, the mean ε₂, smoothed by 0.1 eV, has peaks of 3.3 at 9.8 eV and 2.7 at 13.1 eV."]}, "run_times": {"this_property": ["HSE06 single point with band energies (52 atoms, 12 k-points, bands at 4 k-points): 47 s on 32 vCPUs (AMD EPYC).", "r²SCAN single point with independent-particle optics (52 atoms, 30 k-points, 400 bands, k·p interpolation between the k-points): 67 s on 16 vCPUs (AMD EPYC).", "r²SCAN single point with independent-particle optics (52 atoms, 30 k-points, 1 k-point for the optics, 152 empty bands): 40 s on 16 vCPUs (AMD EPYC).", "Together these used 54 vCPU-minutes."]}}